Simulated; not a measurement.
{"formula": "Pt2Sc2O7", "space_group": "Fd-3m", "property": "Seebeck coefficient against doping and temperature", "of": {"carriers": "electrons"}, "method": {"name": "Boltzmann equation at a constant relaxation time, on HSE06's bands with spin–orbit coupling, as our own script fitted them to its levels and r²SCAN's", "program": "The DFT code and BoltzTraP2 26.3.1", "known_error": "In our only tests with gaps over 1 eV in r²SCAN, on three oxides and TiCoSb, whose gaps reach 2.2 eV, it fell short of all 14 measured coefficients, typically by a third."}, "notes": ["BoltzTraP2 interpolated the bands from 42 k-points that symmetry leaves distinct, and misses further points near the edges by about 1 meV.", "Each mass is that of one parabolic band with as many electrons and the same conductivity or Seebeck coefficient.", "While one sign of carrier conducts, the coefficient depends on how the relaxation time changes with energy, and not on its length. The second set of values has scattering in proportion to the density of states, which in doped crystals missed measurements by more, nearly always falling short, and sometimes had the wrong sign.", "The highest power factor is sought among the dopings of 10¹⁷ to 10²¹ per cm³ that give the coefficient the carriers' own sign, and leave the Fermi level within 0.5 eV of the gap.", "Doping only moves the Fermi level in the static crystal's bands, which is crude at 10²¹ per cm³. Phonon drag and polarons are left out, and whether the crystal can be so doped or so heated isn't calculated.", "The remaining notes are on the crystal's structure and ground state.", "In our tests on compounds of Rh, Ir, Pd, Pt or Au with oxygen or a halogen, the gap in r²SCAN was typically 30 to 50% narrower than HSE06's, which may itself be too wide."], "structure": {"origin_choice": 2, "cell": {"a": 9.86}, "sites": [["Pt", "16c", 0, 0, 0], ["Sc", "16d", 0.5, 0.5, 0.5], ["O", "8b", 0.375, 0.375, 0.375], ["O", "48f", 0.3486, 0.125, 0.125]], "relaxed_in": "r²SCAN", "starting_structure": "a calculated one from the Materials Project"}, "values": {"net_doping_per_cm3": [1e+18, 1e+19, 1e+20, 1e+21], "seebeck_coefficient_microvolt_per_K": {"300 K": [-554, -357, -171, -46], "600 K": [-642, -444, -250, -87], "900 K": [-694, -495, -300, -122]}, "seebeck_coefficient_with_scattering_by_density_of_states_microvolt_per_K": {"300 K": [-503, -307, -131, -21], "600 K": [-591, -394, -202, -43], "900 K": [-639, -441, -245, -67]}, "conductivity_over_relaxation_time_1e18_per_ohm_m_s": {"300 K": [0.028, 0.28, 2.7, 24], "600 K": [0.026, 0.26, 2.6, 22], "900 K": [0.024, 0.23, 2.3, 20]}, "fermi_level_above_the_conduction_band_bottom_eV": {"300 K": [-0.1, -0.04, 0.03, 0.21], "600 K": [-0.26, -0.14, -0.01, 0.2], "900 K": [-0.44, -0.26, -0.08, 0.17]}, "conductivity_mass_in_electron_masses": {"300 K": [1.0, 1.0, 1.0, 1.2], "600 K": [1.1, 1.1, 1.1, 1.3], "900 K": [1.2, 1.2, 1.2, 1.4]}, "seebeck_mass_in_electron_masses": {"300 K": [1.6, 1.6, 1.6, 1.6], "600 K": [1.6, 1.6, 1.6, 1.5], "900 K": [1.6, 1.6, 1.6, 1.5]}, "highest_power_factor_over_relaxation_time_1e10_W_per_m_K2_s": {"300 K": 8.2, "600 K": 21, "900 K": 32}, "doping_at_that_power_factor_per_cm3": {"300 K": 2e+20, "600 K": 4e+20, "900 K": 6e+20}, "seebeck_coefficient_at_that_power_factor_microvolt_per_K": {"300 K": -138, "600 K": -150, "900 K": -162}, "gap_of_these_bands_eV": 3.49}, "ground_state": {"method": "r²SCAN", "program": "dft", "energy_above_hull_meV_per_atom": 0, "magnetic_order": "none"}, "notes_on_the_results": {"notes": ["The bands are r²SCAN's, corrected by a fit to HSE06's own levels at 33 k-points. Near the edges the fit misses a point that is left out of it by about 4 meV, on average.", "The bands have a gap of 3.49 eV, against a gap of 2.12 eV in r²SCAN with spin–orbit coupling.", "Within 0.3 eV of their bottom, the conduction bands have minima at Γ (one valley, shared by 2 bands)."]}, "run_times": {"this_property": ["r²SCAN+SOC single point with band energies, 3 runs (22 atoms, 4×4×4 k-mesh): from 10 s (bands at 3 k-points) to 43 s (bands at 66 k-points) on 16 vCPUs (AMD EPYC), summing to 69 s.", "Gaussian-process model of a hybrid's correction to the bands, 3 runs: 1 s each on 4 vCPUs (Intel Xeon), summing to 3 s.", "HSE06+SOC single point with band energies, 3 runs (22 atoms, 16 k-points, light settings): from 61 s (bands at 9 k-points) to 98 s (bands at 12 k-points) on 32 vCPUs, summing to 3.8 min.", "BoltzTraP2, band interpolation and Boltzmann transport (22 atoms, 17 bands, 42 irreducible k-points): 10 s on 4 vCPUs (Intel Xeon).", "BoltzTraP2, band interpolation and search for valleys (22 atoms, 17 bands, 42 irreducible k-points): 2 s on 4 vCPUs (Intel Xeon).", "Together these used 2.4 vCPU-hours."]}}